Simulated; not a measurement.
{"material": "amorphous SiO₂/largely crystalline HfO₂ with an oxide layer of 75% Zr and 25% Hg", "family": "dipole layers between amorphous silica and largely crystalline hafnia", "design": {"dopant": "Zr", "codopant": "Hg", "share": 25}, "added_cations_1e14_per_cm2": {"Hg": 1.81, "Zr": 5.44}, "method": "Learned potentials made this structure. NEP89 quenched the two films, and PET-MAD relaxed them, and then, with every mass set to 25 u, melted the middle of the stack at 5000 K, held it at 3200 K for 4.5 ps, cooled it to 1400 K in 9 ps and then to 100 K, and relaxed it. r²SCAN at 500 eV (PAW, Γ point, dipole correction) then relaxed it for up to 12 steps, towards 0.12 eV/Å. Atoms tagged 0 stayed where the potentials put them, and those tagged 2 moved as one body. The undoped stacks' and crystalline oxides' values were calculated beforehand in the DFT code, with the same PAW files. A threshold shift is the vacuum step of a blank, which is the same stack with a layer of HfO₂, less this stack's.", "check_against_measurements": "This method missed its check: for six elements, differences between mean shifts were 0.32 V off, where 0.25 was allowed and predicting no change gives 0.44. That supports a large change's direction, and not its size. The other quantities are unchecked. No measured shift was compared for Hg. No measured shift was compared for Zr.", "limits": "There is no silicon channel, gate metal or fixed charge, and the layer was put at the interface by hand. The potentials have no explicit long-range electrostatics. PET-MAD's energies favour large dipoles more than r²SCAN's do, so it probably exaggerates differences between layers. The slab's free faces can set its gap. The melt's height is fixed by an assumed volume for each oxide, which the added thickness mostly repeats.", "note": "This is one small glass. Its step scatters from glass to glass by 0.6 to 1.2 V, depending on the layer, so only the mean of many is a prediction. A state's shares are as the DFT code divides it among the atoms, and another division would give other shares.", "zero_of_the_shifts": "The blank only adds HfO₂ to HfO₂, which should shift nothing, yet its vacuum step lies 0.26 ± 0.05 V from that of the stack with no layer, for an unknown cause. So the zero of these shifts is unsure by about that much, and those from the blank were mostly more negative than the measured ones.", "threshold_shift_of_all_cells_V": {"mean": -0.465, "standard_error": 0.078, "cells": 104, "mean_from_the_stack_with_no_layer": -0.166}, "r2SCAN": {"vacuum_step_hafnia_less_silica_eV": -1.689, "slab_gap_eV": 3.343, "highest_filled_state_shares": {"Si": 0.01, "O": 0.94, "Hf": 0.02, "Hg": 0.0, "Zr": 0.02}, "lowest_empty_state_shares": {"Si": 0.02, "O": 0.49, "Hf": 0.06, "Hg": 0.4, "Zr": 0.02}, "threshold_shift_V": -0.394, "largest_force_left_eV_per_angstrom": 0.273, "dopants": {"Hg": {"effective_coordination_number": 2.89, "oxygen_bond_angstrom": 2.114, "share_of_its_oxygens_on_Si": 0.5, "share_of_its_oxygens_on_Hf": 0.83}, "Zr": {"effective_coordination_number": 5.04, "oxygen_bond_angstrom": 2.067, "share_of_its_oxygens_on_Si": 0.32, "share_of_its_oxygens_on_Hf": 0.71}}, "Si_O_Si_bridges": 40, "oxygens_on_one_Si": 17, "O_O_bonds": 0}, "structure_from_the_learned_potentials": {"cell_angstrom": [10.5, 10.5, 29.0], "elements": "Si Si Si O O Si O Si O O O O O Si O Si O Si O O O Si O O Si O O O O O Si Si Si O Si Si O Si O O O O Si O Si O O O O O Si Si O O O Si Si O O O Si O O Si O O O O O O O O Hf O O O Hf O O O O O O O O O O O Hf Hf O O O O Hf O Hf Hf Hf Hf Hf O O O O Hf O Hf O Hf Hf O O O O Hf O O Hf O Hf Hf Hf O O Hf Hf O Hf Hf O O O O Hf O O O O O O O O O O Hg Zr Zr O O O Zr O O Zr Hg O O O Zr O Zr O O O O", "tags": "1000001001111010101000100000111111001100000110100011111111101111011010001222122122122221111112211121212112121222112111222112211122122121112212211111111111111111111111", "positions_angstrom": [[3.6, 5.488, 11.707], [4.351, 6.326, 8.727], [2.448, 8.462, 7.878], [2.838, 4.144, 6.038], [7.627, 9.33, 5.18], [5.653, 1.527, 7.628], [5.164, 0.725, 8.957], [7.677, 0.293, 5.875], [6.146, 0.677, 6.308], [6.094, 0.653, 12.085], [1.678, 8.142, 18.409], [4.003, 6.186, 10.288], [2.087, 8.21, 11.465], [7.079, 5.138, 5.981], [7.99, 10.099, 16.454], [1.261, 4.443, 6.288], [1.371, 6.485, 9.697], [0.442, 7.311, 6.229], [4.229, 9.233, 10.666], [1.574, 8.473, 6.495], [0.241, 3.421, 5.487], [9.214, 2.897, 5.803], [8.294, 6.601, 12.32], [8.537, 1.519, 5.144], [8.112, 7.9, 5.81], [5.745, 7.101, 8.569], [7.882, 7.853, 7.431], [10.353, 6.924, 7.68], [10.275, 4.734, 10.069], [7.716, 9.632, 13.58], [1.016, 7.948, 10.319], [6.588, 9.602, 12.412], [8.442, 7.605, 11.063], [9.99, 8.065, 10.851], [7.291, 6.694, 8.42], [4.309, 4.074, 6.717], [3.802, 6.814, 12.681], [6.534, 9.318, 16.75], [3.362, 9.729, 8.226], [4.557, 2.524, 7.029], [8.149, 4.062, 5.419], [8.451, 0.153, 7.293], [8.473, 1.536, 8.161], [9.035, 1.274, 9.654], [3.916, 10.407, 9.584], [7.405, 5.312, 7.572], [1.312, 8.835, 9.021], [3.285, 7.091, 7.792], [7.002, 2.208, 8.231], [9.685, 7.836, 5.376], [3.695, 8.409, 12.018], [10.476, 3.091, 16.047], [8.086, 6.651, 9.79], [2.036, 5.051, 11.759], [0.128, 8.914, 13.647], [1.465, 9.796, 13.464], [2.194, 1.542, 11.672], [7.393, 8.849, 11.168], [3.647, 8.816, 16.743], [4.376, 4.826, 8.151], [0.674, 4.243, 11.389], [4.562, 4.236, 12.035], [3.271, 1.935, 12.877], [0.363, 5.648, 8.776], [0.984, 4.418, 7.908], [3.028, 1.032, 10.371], [5.274, 8.674, 12.817], [9.368, 2.627, 7.401], [1.273, 0.344, 12.256], [7.318, 6.586, 5.246], [1.026, 5.926, 5.65], [5.529, 4.662, 5.791], [0.713, 6.169, 16.746], [3.87, 6.405, 22.033], [6.357, 1.159, 23.792], [3.87, 9.904, 22.035], [6.599, 3.2, 19.64], [6.4, 6.405, 21.836], [1.153, 6.401, 21.857], [0.464, 10.442, 17.756], [6.356, 4.656, 23.79], [3.558, 1.151, 23.853], [10.375, 8.206, 16.275], [8.797, 8.153, 23.856], [1.112, 4.652, 23.813], [6.357, 8.162, 23.786], [9.127, 2.898, 22.041], [1.22, 2.591, 15.192], [3.653, 8.333, 18.628], [3.12, 2.092, 15.214], [5.125, 8.226, 20.138], [10.369, 4.676, 20.215], [5.046, 4.601, 20.198], [6.399, 9.912, 21.832], [2.409, 6.402, 23.436], [3.373, 0.982, 16.797], [9.23, 6.376, 19.716], [9.155, 0.974, 17.784], [10.244, 1.15, 22.336], [5.366, 2.473, 12.617], [7.65, 9.903, 23.42], [5.225, 2.794, 18.171], [1.154, 9.903, 21.855], [7.997, 2.329, 18.595], [1.719, 0.03, 14.908], [2.409, 2.901, 23.436], [5.689, 9.245, 15.399], [10.242, 4.65, 22.338], [7.611, 7.698, 19.843], [7.65, 6.403, 23.423], [2.409, 9.902, 23.437], [9.126, 9.901, 22.039], [10.285, 8.134, 20.245], [5.565, 1.105, 20.157], [6.402, 2.901, 21.833], [0.888, 3.11, 19.526], [5.258, 6.368, 15.341], [6.848, 7.81, 17.266], [7.65, 2.899, 23.422], [3.557, 8.152, 23.852], [4.988, 4.655, 22.317], [6.933, 5.999, 16.258], [6.052, 6.306, 19.599], [1.154, 2.896, 21.854], [3.872, 2.904, 22.037], [6.826, 9.621, 19.834], [0.842, 9.752, 19.654], [6.221, 5.099, 17.876], [4.987, 8.156, 22.314], [4.99, 1.154, 22.316], [0.167, 1.247, 20.06], [1.113, 8.154, 23.813], [8.796, 4.649, 23.854], [5.228, 2.168, 14.549], [10.243, 8.152, 22.338], [7.673, 4.997, 19.942], [0.109, 2.731, 17.675], [2.829, 2.806, 19.14], [1.114, 1.154, 23.813], [8.8, 1.149, 23.855], [2.881, 10.147, 19.439], [9.127, 6.402, 22.044], [3.556, 4.654, 23.851], [1.771, 5.003, 17.984], [2.163, 7.24, 15.625], [8.262, 2.377, 11.097], [4.078, 1.208, 18.642], [9.005, 8.705, 14.806], [10.291, 4.672, 15.676], [8.403, 6.827, 14.915], [8.539, 10.223, 19.201], [8.564, 5.087, 13.544], [3.558, 3.77, 16.161], [9.188, 2.031, 15.833], [4.205, 7.911, 14.886], [7.148, 2.157, 15.334], [5.744, 10.005, 18.061], [7.316, 3.396, 12.596], [9.511, 6.215, 17.828], [3.817, 4.428, 17.985], [3.008, 9.144, 13.4], [1.584, 9.219, 16.482], [10.151, 4.298, 12.645], [7.455, 4.449, 15.086], [4.176, 6.434, 18.504], [1.192, 2.711, 11.191]]}, "structure_after_r2SCAN": {"cell_angstrom": [10.5, 10.5, 29.0], "elements": "Si Si Si O O Si O Si O O O O O Si O Si O Si O O O Si O O Si O O O O O Si Si Si O Si Si O Si O O O O Si O Si O O O O O Si Si O O O Si Si O O O Si O O Si O O O O O O O O Hf O O O Hf O O O O O O O O O O O Hf Hf O O O O Hf O Hf Hf Hf Hf Hf O O O O Hf O Hf O Hf Hf O O O O Hf O O Hf O Hf Hf Hf O O Hf Hf O Hf Hf O O O O Hf O O O O O O O O O O Hg Zr Zr O O O Zr O O Zr Hg O O O Zr O Zr O O O O", "tags": "1000001001111010101000100000111111001100000110100011111111101111011010001222122122122221111112211121212112121222112111222112211122122121112212211111111111111111111111", "positions_angstrom": [[3.628, 5.587, 11.72], [4.351, 6.326, 8.727], [2.448, 8.462, 7.878], [2.838, 4.144, 6.038], [7.627, 9.33, 5.18], [5.653, 1.527, 7.628], [5.156, 0.743, 8.959], [7.677, 0.293, 5.875], [6.146, 0.677, 6.308], [6.201, 0.735, 12.127], [1.833, 8.503, 18.558], [3.984, 6.215, 10.27], [2.09, 8.302, 11.443], [7.079, 5.138, 5.981], [7.844, 10.895, 16.543], [1.261, 4.443, 6.288], [1.382, 6.529, 9.697], [0.442, 7.311, 6.229], [4.278, 9.253, 10.66], [1.574, 8.473, 6.495], [0.241, 3.421, 5.487], [9.214, 2.897, 5.803], [8.252, 6.617, 12.276], [8.537, 1.519, 5.144], [8.112, 7.9, 5.81], [5.745, 7.101, 8.569], [7.882, 7.853, 7.431], [10.353, 6.924, 7.68], [10.303, 4.786, 10.086], [7.71, 9.624, 13.698], [1.015, 7.995, 10.316], [6.626, 9.678, 12.481], [8.438, 7.659, 11.059], [9.993, 8.101, 10.87], [7.291, 6.694, 8.42], [4.309, 4.074, 6.717], [3.835, 6.93, 12.646], [6.626, 9.775, 16.612], [3.362, 9.729, 8.226], [4.557, 2.524, 7.029], [8.149, 4.062, 5.419], [8.451, 0.153, 7.293], [8.473, 1.536, 8.161], [9.05, 1.265, 9.644], [3.915, 10.414, 9.58], [7.405, 5.312, 7.572], [1.29, 8.858, 8.997], [3.285, 7.091, 7.792], [7.002, 2.208, 8.231], [9.685, 7.836, 5.376], [3.684, 8.497, 12.017], [10.725, 3.291, 16.074], [8.084, 6.706, 9.786], [2.068, 5.14, 11.811], [0.178, 9.113, 13.743], [1.501, 10.001, 13.562], [2.254, 1.638, 11.67], [7.419, 8.914, 11.236], [3.666, 9.116, 16.808], [4.376, 4.826, 8.151], [0.732, 4.312, 11.394], [4.635, 4.368, 12.042], [3.381, 2.052, 12.804], [0.388, 5.669, 8.776], [0.984, 4.418, 7.908], [3.003, 1.006, 10.372], [5.268, 8.832, 12.887], [9.368, 2.627, 7.401], [1.279, 0.55, 12.367], [7.318, 6.586, 5.246], [1.026, 5.926, 5.65], [5.529, 4.662, 5.791], [0.838, 6.358, 16.754], [4.067, 6.694, 22.111], [6.554, 1.448, 23.87], [4.067, 10.194, 22.113], [6.805, 3.47, 19.766], [6.597, 6.695, 21.913], [1.35, 6.69, 21.934], [0.533, 10.703, 17.833], [6.553, 4.946, 23.867], [3.755, 1.441, 23.931], [10.416, 8.382, 16.377], [8.994, 8.442, 23.933], [1.309, 4.941, 23.89], [6.554, 8.451, 23.863], [9.324, 3.188, 22.119], [1.489, 2.832, 15.226], [3.819, 8.714, 18.702], [3.406, 2.446, 15.299], [5.265, 8.524, 20.266], [10.525, 4.97, 20.291], [5.208, 4.868, 20.259], [6.596, 10.202, 21.909], [2.606, 6.692, 23.514], [3.67, 1.361, 16.874], [9.36, 6.659, 19.763], [9.286, 1.343, 17.825], [10.441, 1.439, 22.414], [5.423, 2.576, 12.557], [7.847, 10.193, 23.498], [5.443, 3.176, 18.279], [1.351, 10.193, 21.933], [8.262, 2.732, 18.73], [1.853, 0.176, 15.009], [2.606, 3.19, 23.513], [5.569, 9.818, 15.425], [10.438, 4.939, 22.416], [7.707, 7.974, 19.647], [7.847, 6.692, 23.5], [2.606, 10.192, 23.514], [9.323, 10.19, 22.117], [10.391, 8.437, 20.319], [5.767, 1.363, 20.167], [6.598, 3.191, 21.911], [1.042, 3.421, 19.579], [5.397, 6.839, 15.308], [7.463, 8.361, 16.499], [7.846, 3.189, 23.5], [3.754, 8.442, 23.93], [5.185, 4.944, 22.394], [7.056, 6.302, 16.128], [6.143, 6.607, 19.706], [1.351, 3.186, 21.931], [4.069, 3.193, 22.115], [6.972, 9.904, 19.869], [0.976, 10.06, 19.725], [6.329, 5.718, 17.848], [5.184, 8.446, 22.392], [5.186, 1.444, 22.394], [0.345, 1.562, 20.146], [1.31, 8.443, 23.891], [8.993, 4.939, 23.931], [5.35, 2.453, 14.484], [10.44, 8.442, 22.416], [7.789, 5.295, 19.985], [0.349, 2.969, 17.716], [3.002, 3.158, 19.241], [1.31, 1.443, 23.891], [8.996, 1.438, 23.932], [3.041, 10.532, 19.5], [9.324, 6.691, 22.121], [3.753, 4.943, 23.929], [1.935, 5.266, 18.028], [2.235, 7.495, 15.686], [8.321, 2.4, 11.078], [4.208, 1.603, 18.743], [9.056, 8.692, 14.863], [10.5, 4.857, 15.729], [8.714, 6.78, 14.802], [8.643, 10.565, 19.235], [8.577, 5.103, 13.451], [3.816, 4.126, 16.228], [9.435, 2.299, 15.848], [4.23, 8.326, 14.935], [7.301, 2.362, 15.333], [5.852, 9.954, 18.103], [7.394, 3.459, 12.563], [9.713, 6.422, 17.916], [3.983, 4.792, 18.074], [3.002, 9.291, 13.367], [1.596, 9.419, 16.582], [10.216, 4.325, 12.659], [7.433, 4.635, 15.079], [4.25, 6.784, 18.654], [1.286, 2.809, 11.129]]}, "run_times": ["melt and quench of 2 cells with the learned potential PET-MAD, 64 runs (166 atoms): 2,075 to 6,027 s each on 4 vCPUs (AMD EPYC, Intel Xeon).", "r²SCAN relaxation, 120 runs (166 atoms): 161 to 1,134 s each on 16 vCPUs (AMD EPYC, Intel Xeon).", "HSE06 single point, 3 runs (166 atoms): 475 to 554 s each on 16 vCPUs (AMD EPYC)."]}